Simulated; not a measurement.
{"formula": "CaCuP", "space_group": "P6_3/mmc", "property": "point defect", "of": {"defect": "Ca vacancy"}, "method": {"name": "HSE06 supercell at one k-point, with the atoms held where r²SCAN left them after a search in PBEsol, and corrected for its size", "program": "VASP 6.6.1, with our DFT code for the band gap and the permittivities, and pydefect 0.10.1 for the correction", "known_error": "This sort of defect wasn't checked systematically, but donors' levels deeper than 0.1 eV were 0.3 eV from measured ones on average, and anion vacancies' 0.5 eV; those tests had no host whose gap r²SCAN closes."}, "notes": ["Charges from +2 to −2 were calculated, in a supercell of 48 atoms whose images lie 10.5 Å apart. There, at one mean-value k-point, away from Γ, VASP relaxed eight defect structures with PBEsol, and then, with r²SCAN, the best at each charge that the defect held. A relaxation stops, often at its first step in the second functional, once it is predicted to gain under 4 meV more in the first or 8 meV in the second, and that gain is counted. One that runs out of steps may have up to 50 meV left. The size correction (after Kumagai and Oba) uses a static permittivity of 16.1 to 19.3 by axis, from our DFT code's perturbation theory with r²SCAN. That functional gives this crystal next to no gap, so the permittivity is a rough one, from a coarse k-mesh that avoids the points of high symmetry, and with the response to a field in HSE06.", "At a charge of 0 or above, the vacancy's holes can bond the anions around it in many ways. So further starting structures brought those anions together, or moved one towards the empty site. The most promising new structures, if any, were also relaxed in r²SCAN, and count where it finds them clearly lower. A still lower one isn't ruled out.", "A shallow level's depth isn't the hybrid's own, since the model takes its mass and permittivity from the study in r²SCAN."], "caution": "Some of these results are doubtful; see the notes after them.", "structure": {"cell": {"a": 4.01, "c": 7.895}, "sites": [["Ca", "2a", 0, 0, 0], ["Cu", "2c", "1/3", "2/3", 0.25], ["P", "2d", "1/3", "2/3", 0.75]], "relaxed_in": "r²SCAN", "starting_structure": "a calculated one from the Materials Project"}, "values": {"host_band_gap_eV": 0.41, "stable_charges": [0, -1, -2], "transition_levels": [{"charges": "0/-1", "above_valence_band_eV": 0.01, "below_conduction_band_eV": 0.4, "kind": "shallow acceptor"}, {"charges": "-1/-2", "above_valence_band_eV": 0.04, "below_conduction_band_eV": 0.37, "kind": "shallow acceptor"}]}, "ground_state": {"method": "r²SCAN", "program": "our DFT code", "energy_above_hull_meV_per_atom": 0, "magnetic_order": "none"}, "notes_on_the_results": {"notes": ["VASP then ran HSE06 on two of the defect's structures and on the perfect cell, with the atoms held. Those are the states that were stable in r²SCAN or might become so, and the hybrid hasn't tested any other charge. The valence-band top is the perfect cell's highest level, moved by r²SCAN's step from its k-point to the true top, and the gap of 0.4 eV is HSE06's by our DFT code.", "As the Fermi level rises through the gap, the defect's charge goes from 0 to −1, then −2. (0/−1) is shallow: no deeper state of its hole was found, and a hydrogen-like model with a calculated band mass of 0.23 free-electron masses binds it by roughly 0.011 eV. (−1/−2) is shallow: no deeper state of its hole was found, and a hydrogen-like model with a calculated band mass of 0.23 free-electron masses binds it by roughly 0.043 eV. No positive state was found to be stable in the gap.", "Counting from the valence-band top, the study from r²SCAN's energies, in the same gap, has (0/−1) shallow, about 0.011 eV from the valence-band top by a hydrogen-like model; (−1/−2) shallow, about 0.043 eV from the valence-band top by a hydrogen-like model.", "At a charge of −2, its 6 nearest Cu (at first 3.04 Å away) move about 0.05 Å inwards, and its 6 nearest P (at first 3.04 Å away) move about 0.1 Å outwards.", "In HSE06 some of the charge is in a band at a charge of −1, so that state is left out.", "These further numbers aren't settled. A state at a charge of −1 isn't counted, since some of the charge is in a band. If it is counted, then by HSE06's own states, at −1 and −2, (−1/−2) lies 0.14 eV inside the valence band. The energy of so spread a hole depends on the cell. At its one k-point, the perfect crystal's highest filled level lies 0.62 eV below the valence-band top, and the hole gains up to 0.15 eV by exchange with itself.", "With so narrow a gap in r²SCAN the bands are far from parabolic, so the band mass is rough, and so is a shallow level's depth.", "In r²SCAN the crystal's bands meet or nearly do, so its step to the valence-band top is rough.", "The remaining notes are on the crystal's structure and ground state.", "The ground state's bands, in r²SCAN, touch or overlap only slightly, and that functional can close a real gap."]}, "run_times": {"this_property": ["Our DFT code, r²SCAN single point (6 atoms, 108 k-points): 5 s on 4 vCPUs (AMD EPYC).", "Our DFT code, HSE06 single point with band energies (6 atoms, 196 k-points, bands at 2 k-points): 32 s on 16 vCPUs (AMD EPYC).", "Our DFT code, r²SCAN single point with band energies (6 atoms, 196 k-points, bands at 4 k-points): 7 s on 4 vCPUs (AMD EPYC).", "Our DFT code, r²SCAN DFPT permittivity and Born charges with their ground state (6 atoms, 108 k-points): 2.4 min on 4 vCPUs (AMD EPYC).", "Our DFT code, HSE06 DFPT permittivity and Born charges with their ground state (6 atoms, 108 k-points): 12 min on 16 vCPUs (AMD EPYC).", "Our DFT code, r²SCAN DFPT Γ-point phonons with their ground state (6 atoms, 108 k-points): 7.9 min on 4 vCPUs (AMD EPYC).", "pydefect, finite-size charge corrections, 7 runs: 2 to 3 s each on 4 vCPUs (AMD EPYC), summing to 19 s.", "Its runs, timed or not, include those on the perfect crystal, and the semilocal search for the defect's structures."]}}